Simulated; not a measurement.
{"material": "amorphous Sb₄₃Si₂₀Te₃₇", "family": "selector and phase-change alloys", "design": {"base": "Sb", "second": "Si", "second_percent": 20, "third": "Te", "third_percent": 37, "fourth": null, "fourth_percent": 0}, "nominal_atomic_percent": {"Sb": 43.0, "Si": 20.0, "Te": 37.0}, "method": "One cell of this glass, which learned potentials quenched from the melt and DFT then relaxed. One cell's values scatter about the glass's. The melts were cooled under a load, which was chosen to bring six trial glasses near their measured densities. So fast a quench leaves more disorder than a real glass has, and the composition may really crystallise or unmix. VASP then calculated the cells in r²SCAN+rVV10 at one k-point, without spin. A cell counts as relaxed if no force is over 0.15 eV/Å. A learned potential proposes how the ions follow a strain or a field, and directions in which it slides are pinned. That can leave one cell's modulus a fifth too high. The moduli are Voigt's averages, an upper bound. Neighbours are counted within 0.4 Å of the sum of their covalent radii but not across four-membered rings, and their means are over the atoms. The mean bond length averages each kind of bond's median. The formation energy is from the elements' crystals and molecules, whose runs had their own cutoff and k-meshes, with no correction. The electrons' responses are plain r²SCAN's. The spectrum is of independent electrons on a finer mesh, with the empty bands raised by HSE06's shift. Tauc's line is fitted where α is 100,000 to 400,000 per cm. The index is at 1550 nm, from that spectrum alone. The index leaves out the defects' absorption, below the Tauc gap or under 0.25 eV in r²SCAN. A nearly gapless cell's index can be a fifth from the others'.", "check_against_measurements": {"summary": "Against measurements on chalcogenide films and glasses, this method's mean error, and its root-mean-square error in a change, were: density 3% low and 4% (32 cases, and 1 with no value); Young's modulus 14% low and 20% (32 cases); index 7% high and 11% (18 cases); dielectric constant κ 4% high and 24% (8 cases, and 2 with no value); Tauc gap 22% low and 29% (27 cases). Over amorphous materials of all sorts, they were 1% high and 2% for 50 bond lengths, and 1% high and 13% for 53 coordination numbers. Between like materials the Tauc gap did no better than predicting no change. There were too few cases to judge dielectric constant κ. No formation energy or thermal conductivity was compared.", "properties": {"density": {"bar": "met", "least_change_taken_as_resolved": "10%"}, "Young's modulus": {"bar": "missed, with an error in a change of 20%, against a bar of 13% and 44% for predicting no change", "least_change_taken_as_resolved": "22%"}, "refractive index": {"bar": "missed, with an error in a change of 11%, against a bar of 3.5% and 22% for predicting no change", "least_change_taken_as_resolved": "13%"}, "mean bond length": {"bar": "missed, with an error in a change of 2.7% among films, against a bar of 2% and 22% for predicting no change", "least_change_taken_as_resolved": "4%"}, "mean coordination number": {"bar": "missed, with an error in a change of 13% (15% among films), against a bar of 10% and 69% for predicting no change", "least_change_taken_as_resolved": "17%"}}, "failed": {"Tauc gap, between like materials": "an error in a change of 29%, against a bar of 9% and 24% for predicting no change"}}, "atoms_in_the_cell": {"Sb": 42, "Si": 20, "Te": 36}, "density_g_per_cm3": 5.348, "youngs_modulus_gpa": 29.454, "mean_coordination": 2.918, "mean_bond_length_angstrom": 2.74, "formation_energy_ev_per_atom": 0.083, "bulk_modulus_gpa": 21.243, "shear_modulus_gpa": 11.606, "failures": [], "structure_from_the_learned_potential": {"cubic_cell_side_angstrom": 14.621, "positions_angstrom": {"Sb": [[8.723, 11.979, 5.52], [8.004, 9.18, 5.587], [12.463, 11.265, 7.617], [4.837, 13.472, 5.646], [3.025, 4.972, 11.827], [7.521, 14.414, 2.089], [1.752, 5.274, 8.314], [11.713, 11.613, 10.78], [1.725, 11.219, 5.705], [6.305, 1.325, 5.585], [9.688, 6.365, 2.393], [10.154, 2.303, 14.118], [12.92, 2.019, 1.282], [9.147, 0.117, 9.292], [13.029, 10.814, 13.483], [5.305, 11.66, 0.077], [1.661, 2.643, 10.364], [4.981, 2.55, 3.321], [14.041, 9.467, 9.26], [1.363, 6.979, 5.633], [0.228, 8.207, 2.107], [13.396, 4.349, 6.22], [7.558, 8.79, 2.631], [14.196, 8.275, 12.545], [7.49, 1.256, 13.293], [13.757, 2.144, 8.019], [6.029, 9.177, 13.19], [12.059, 0.145, 6.722], [9.31, 9.31, 10.188], [3.74, 0.114, 0.041], [14.584, 2.55, 4.168], [11.069, 3.996, 11.922], [10.63, 11.636, 3.421], [2.581, 0.982, 2.537], [2.401, 6.244, 14.462], [13.602, 10.979, 4.817], [12.484, 7.096, 8.6], [4.7, 10.655, 11.04], [10.429, 14.453, 2.66], [11.648, 1.919, 9.993], [6.886, 7.663, 10.083], [6.64, 10.807, 8.872]], "Si": [[5.445, 4.167, 11.549], [13.064, 0.589, 11.695], [0.363, 1.655, 12.471], [9.94, 13.473, 11.48], [6.56, 4.975, 0.421], [6.763, 12.738, 4.005], [9.008, 10.677, 1.579], [13.771, 13.22, 10.691], [11.14, 0.195, 12.991], [7.798, 12.39, 0.455], [5.572, 2.287, 10.072], [8.428, 10.059, 12.577], [3.263, 3.952, 4.683], [11.254, 3.995, 4.872], [7.341, 5.527, 11.417], [8.296, 12.38, 12.771], [5.83, 3.25, 13.647], [1.299, 14.488, 13.709], [7.766, 1.811, 10.738], [8.823, 3.917, 10.625]], "Te": [[2.093, 2.186, 6.135], [3.22, 7.038, 9.937], [13.046, 6.978, 0.168], [5.211, 2.99, 7.671], [2.213, 8.888, 13.615], [0.949, 12.308, 12.335], [14.323, 3.557, 13.981], [10.068, 1.804, 5.341], [13.699, 14.188, 4.564], [11.213, 7.437, 11.153], [10.235, 9.389, 14.31], [5.334, 9.609, 6.681], [7.363, 6.325, 7.723], [4.11, 5.984, 5.872], [6.486, 13.535, 8.308], [3.442, 2.929, 14.419], [2.978, 12.984, 3.368], [12.043, 4.664, 2.529], [13.137, 8.111, 4.426], [1.468, 4.881, 3.155], [0.186, 13.436, 8.461], [8.336, 6.145, 13.679], [3.726, 0.733, 10.834], [5.493, 10.757, 2.911], [14.232, 5.21, 10.204], [5.942, 13.035, 11.977], [14.512, 14.234, 1.153], [9.721, 5.99, 5.182], [2.621, 9.113, 4.044], [1.743, 9.129, 7.712], [11.109, 13.084, 0.196], [7.741, 4.288, 2.516], [10.804, 9.042, 7.024], [4.786, 6.547, 1.326], [9.465, 4.543, 8.272], [14.218, 10.882, 1.666]]}}, "structure_relaxed_by_dft": {"cubic_cell_side_angstrom": 14.719, "positions_angstrom": {"Sb": [[8.657, 12.051, 5.479], [8.062, 9.241, 5.476], [12.651, 11.141, 7.882], [4.761, 13.616, 5.596], [3.061, 5.067, 11.989], [7.451, 14.478, 2.067], [1.498, 5.403, 8.574], [11.812, 11.786, 10.884], [1.87, 11.212, 5.376], [6.511, 1.171, 5.351], [9.718, 6.365, 2.447], [10.103, 2.348, 14.19], [12.962, 1.881, 1.461], [9.428, 0.277, 9.494], [12.949, 10.867, 13.514], [5.316, 11.645, 14.703], [1.626, 2.848, 10.595], [4.888, 2.633, 3.441], [14.42, 9.493, 9.508], [1.369, 7.052, 5.88], [0.043, 8.055, 2.185], [13.613, 4.332, 5.85], [7.625, 8.818, 2.592], [14.155, 8.276, 12.718], [7.533, 1.359, 13.309], [14.331, 2.369, 7.856], [5.986, 9.273, 13.062], [12.582, 0.163, 7.046], [9.357, 9.426, 10.218], [3.707, 0.122, 0.139], [0.006, 2.409, 3.88], [11.099, 3.98, 12.04], [10.598, 11.77, 3.422], [2.577, 0.876, 2.706], [2.347, 6.218, 14.682], [13.69, 10.989, 4.731], [12.787, 7.139, 8.796], [4.772, 10.869, 10.909], [10.323, 14.583, 2.722], [11.837, 2.017, 10.021], [6.932, 7.799, 10.112], [6.692, 10.939, 8.713]], "Si": [[5.503, 4.299, 11.495], [13.141, 0.66, 11.843], [0.363, 1.655, 12.7], [10.026, 13.629, 11.652], [6.548, 5.075, 0.337], [6.67, 12.767, 3.947], [9.033, 10.786, 1.548], [13.9, 13.413, 10.832], [11.233, 0.218, 13.178], [7.799, 12.464, 0.392], [5.693, 2.455, 9.953], [8.442, 10.178, 12.587], [3.179, 3.81, 5.027], [11.274, 3.842, 4.923], [7.405, 5.661, 11.453], [8.293, 12.5, 12.801], [5.875, 3.357, 13.604], [1.263, 14.537, 13.886], [7.838, 1.925, 10.773], [8.91, 4.037, 10.673]], "Te": [[2.125, 1.821, 6.312], [2.889, 7.275, 10.2], [12.856, 7.015, 0.161], [6.103, 3.076, 7.499], [2.046, 8.924, 14.0], [0.964, 12.414, 12.431], [14.415, 3.47, 14.3], [10.285, 1.696, 5.738], [13.8, 14.249, 4.62], [11.31, 7.63, 11.252], [10.245, 9.461, 14.35], [5.393, 9.649, 6.542], [7.443, 6.356, 7.824], [3.96, 5.794, 6.389], [6.308, 13.647, 8.083], [3.52, 2.915, 14.441], [2.967, 12.812, 2.973], [11.999, 4.514, 2.553], [13.091, 8.134, 4.542], [1.672, 4.876, 3.282], [0.328, 13.555, 8.636], [8.338, 6.265, 13.72], [3.758, 0.911, 10.457], [5.409, 10.757, 2.772], [14.167, 5.237, 10.609], [6.002, 13.239, 11.896], [14.626, 14.204, 1.243], [9.719, 5.843, 5.21], [2.61, 8.913, 3.913], [1.891, 9.333, 7.75], [11.119, 13.223, 0.315], [7.71, 4.324, 2.439], [10.968, 9.03, 7.196], [4.842, 6.764, 1.167], [9.779, 4.962, 8.481], [14.23, 10.78, 1.812]]}}, "run_times": ["melt and quench on a learned NEP in LAMMPS, and an anneal on PET-MAD-S 1.6, 6 runs (98 to 102 atoms): 706 to 935 s each on 4 vCPUs (AMD EPYC, Intel Xeon).", "r²SCAN+rVV10 relaxation in VASP, 6 runs (98 to 102 atoms): 685 to 1,227 s each on 16 vCPUs (AMD EPYC, Intel Xeon).", "r²SCAN response to a field in VASP, with no result: 10,847 s on 16 vCPUs (AMD EPYC).", "r²SCAN+rVV10 elastic constants in VASP, 6 runs (98 to 102 atoms): 789 to 2,155 s each on 16 vCPUs (AMD EPYC, Intel Xeon).", "HSE06 levels in VASP, 4 runs (98 to 102 atoms): 169 to 206 s each on 16 vCPUs (AMD EPYC).", "r²SCAN optical spectrum in VASP, 4 runs (98 to 102 atoms): 532 to 1,103 s each on 16 vCPUs (AMD EPYC).", "r²SCAN response to a field in VASP, 3 runs (98 to 102 atoms): 3,504 to 6,150 s each on 16 vCPUs (AMD EPYC, Intel Xeon).", "r²SCAN+rVV10 force constants in VASP (102 atoms): 505 s on 16 vCPUs (AMD EPYC)."]}